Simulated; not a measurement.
{"formula": "CsC2N5", "space_group": "C2/c", "property": "lattice thermal conductivity", "of": {"temperature_K": 300}, "method": {"name": "the phonons' Boltzmann equation with three-phonon, four-phonon and isotope scattering, and wave-like tunnelling between branches, on forces from r²SCAN", "program": "The DFT code, phono3py 4.13 and FourPhonon 1.3, with our own scripts for the force constants", "known_error": "In our tests near 300 K, some in PBEsol, crystals that were too anharmonic for this method or had imaginary modes came out at 0.3 to 4 times the measured value."}, "notes": ["Wavevectors q are in the reciprocal axes of the conventional cell.", "The remaining notes are on the crystal's structure and ground state.", "The gap in r²SCAN is typically 20 to 30% too narrow, by our tests."], "caution": "Some of these results are doubtful; see the notes after them.", "values": {"conductivity_W_per_m_K": null}, "structure": {"cell": {"a": 8.424, "b": 11.095, "c": 6.908, "beta": 120.76}, "sites": [["Cs", "4e", 0, 0.1122, 0.25], ["C", "4e", 0, 0.5779, 0.25], ["C", "4e", 0, 0.7052, 0.25], ["N", "4e", 0, 0.8095, 0.25], ["N", "8f", 0.0871, 0.3981, 0.2758], ["N", "8f", 0.147, 0.4894, 0.7937]], "relaxed_in": "r²SCAN", "starting_structure": "a measured one from the Crystallography Open Database"}, "ground_state": {"method": "r²SCAN", "program": "dft", "energy_above_hull_meV_per_atom": 246, "magnetic_order": "none"}, "notes_on_the_results": {"notes": ["The conductivity isn't settled, since the calculation gives its phonons a mean width of 40.5% of their frequencies, counting none as over 100%, which is too wide for the method, whose limit is 8%. That width may be the method's error, since the crystal has stiff bonds, with phonons up to 2298 cm⁻¹, and where such bonds swing, as in a molecular ion, this method can overstate four-phonon scattering. Without four-phonon scattering, whose calculated rates are unsure once they are so high, the mean width would be 4.0%. The fitted force constants give no imaginary phonon.", "The solution itself came to 0.98 W/(m K), as a mean over directions. That and the figures below may be far off, and count as no values. In our tests, crystals that were too anharmonic mostly came out at 0.4 to 0.9 times their measured conductivities, but CuI at 4 times. The force constants were fitted to the forces in 86 randomly displaced supercells, with Born charges found by perturbation theory with r²SCAN.", "By direction, the solution came to 0.70 W/(m K) along a, 2.00 along b and 0.22 along c, and its principal values are 0.19, 0.75 and 2.00. The lowest lies 13° from c.", "The heat capacity is 1.39 MJ/(m³ K). In displacements as large as classical thermal motion's, the cubic forces are 13% of the harmonic ones. The strongest bonds set that figure, which says little of a loosely held atom. Over all the modes, most of which carry little heat, the phonons' widths are on average 40.5% of their frequencies, and would be 4.0% without four-phonon scattering. Four-phonon collisions make 41% of the scattering of those that carry the heat.", "Half of the heat is carried by phonons below 27 cm⁻¹, and nine tenths below 53, in a spectrum that reaches 2298 and whose widest gap runs from 1427 to 2292. Half is carried by free paths of over 6.2 nm, in modes that hold 0.69% of the heat capacity. Half is carried by phonons that are faster than 1.6 km/s, and half by those that live longer than 3.1 ps. These medians follow whichever modes still carry the heat, so more scattering can raise them. Those figures are of the mean over directions. In the worst one, half of the heat is carried by modes that hold 0.48% of the heat capacity, and the carriers' velocities have a median component that way of 0.94 km/s, and their lifetimes a median of 2.8 ps. In the best, those are 0.31%, 1.6 km/s and 3.1 ps.", "By frequency, in steps of 10 cm⁻¹ from zero, the shares of the heat are 8, 15, 39, 15, 9, 7 and 1%, with 5% above 70. By branch, counted from the lowest at each wavevector, the first 6 carry 22, 34, 28, 5, 3 and 2%, and the other 42 together 6%.", "These are the 8 modes with the largest shares of the heat on this mesh of 490 wavevectors, each with its number of equivalent wavevectors, its frequency, speed and lifetime, and their joint share: branch 3 at q = (1/7, 1/5, 0), ×4, 29 cm⁻¹, 3.2 km/s, 4.4 ps, 4.0%; branch 3 at q = (0, 1/5, 1/7), ×4, 28 cm⁻¹, 3.2 km/s, 4.2 ps, 3.9%; branch 3 at q = (1/7, 0, 0), ×2, 22 cm⁻¹, 3.2 km/s, 7.3 ps, 3.8%; branch 3 at q = (1/7, 1/5, −1/7), ×4, 27 cm⁻¹, 3.3 km/s, 3.5 ps, 3.5%; branch 3 at q = (0, 1/5, 0), ×2, 25 cm⁻¹, 4.0 km/s, 3.4 ps, 2.5%; branch 2 at q = (0, 1/5, 0), ×2, 8 cm⁻¹, 1.4 km/s, 24 ps, 2.3%; branch 2 at q = (1/7, 1/5, 0), ×4, 20 cm⁻¹, 2.2 km/s, 4.8 ps, 2.0%; branch 1 at q = (0, 0, 1/7), ×2, 9 cm⁻¹, 1.2 km/s, 25 ps, 1.9%. The modes nearest Γ also stand for the longer waves that the mesh misses, so their shares, and those of the lowest frequencies, depend on the mesh. The four-phonon rates are sampled at random, so the lifetime and share of a mode that is scattered mostly that way can be far off.", "It would be 26% higher without four-phonon scattering, the same with one isotope of each element, and the same by relaxation times. Tunnelling between modes gives 78% of it, or 0.76 W/(m K), which is left out of the shares of the heat above. Our own correction for the longest sound waves, which phono3py's mesh samples poorly, gives 4% of the conductivity. In grains of 100 nm, whose walls scatter every phonon, it is 0.96 W/(m K), or 98% as much. That includes 0.76 W/(m K) of tunnelling, which was calculated again with the walls' scattering added to the modes' widths. Of the heat in those grains, tunnelling aside, half is carried below 28 cm⁻¹ and nine tenths below 54, and the lowest three branches carry 83%. With tunnelling, the conductivity within such a grain is 0.68 W/(m K) along a, 1.97 along b and 0.21 along c. Tunnelling isn't calculated again for the mean values without four-phonon scattering and with one isotope of each element, but is held at 0.76 W/(m K).", "By the fitted force constants, the lowest optical mode at Γ is 45 cm⁻¹, moving the atoms mostly along c, with 80% of its kinetic energy on Cs and 14% on N; and the lowest mode of the waves that double the cell, at q = (1/2, 1/2, 0), is 30 cm⁻¹, moving the atoms mostly along c, with 86% of its kinetic energy on Cs and 11% on N. Under 40 cm⁻¹ the fit can be off by tens of cm⁻¹, and can hide a weak instability. A mode can be low because its atoms are heavy, so these shares needn't show which atom is held most loosely.", "At 300 K its phonons are strongly damped. Heat then also shifts their frequencies, which is left out, and can change the value by a third or more. The widths and the four-phonon share may be too high, and the conductivity too low, since the crystal has stiff bonds, with phonons up to 2298 cm⁻¹, and where such bonds swing, as in a molecular ion, this method can overstate four-phonon scattering.", "A separate calculation of its harmonic spectrum, by frozen waves, found no imaginary mode at its own wavevectors."]}, "run_times": {"this_property": ["Drawing of randomly displaced supercells: 2 s on 4 vCPUs (AMD EPYC).", "r²SCAN single point, 38 runs: from 9 s (48 atoms, 4 k-points) to 21 s (80 atoms, 2 k-points) on 4 vCPUs (AMD EPYC), summing to 10 min.", "r²SCAN single point, 52 runs: from 5 s (64 atoms, 4 k-points) to 15 s (80 atoms, 2×2×2 k-mesh) on 16 vCPUs, summing to 7.5 min.", "r²SCAN DFPT permittivity and Born charges with their ground state (16 atoms, 36 k-points, further k-points of its own for the field's response): 13 s on 16 vCPUs (AMD EPYC).", "phono3py and FourPhonon, phonon Boltzmann transport with three-phonon scattering and randomly sampled four-phonon processes, after a fit of force constants to given forces (16 atoms, 490 three-phonon q-points): 5.8 min on 16 vCPUs (AMD EPYC).", "Together these used 4.3 vCPU-hours."]}}